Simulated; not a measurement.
{"formula": "AuScO2", "space_group": "R-3m", "property": "Bader charges", "method": {"name": "r²SCAN, with Bader's analysis of the density", "program": "our DFT code", "known_error": "In our tests on over 100 crystals, our DFT code's and VASP's mean charges of an element differed by 0.01 e in the median, and by about 0.3 e at most, in perchlorates, where our DFT code's match a calculation with all the electrons."}, "notes": ["A Bader charge is not an oxidation state: in a salt it's usually smaller, and in an alloy it also counts how the atoms share the space.", "Our own script averages the atoms' charges, and gives any maximum of the density on a bond between two like atoms of a non-metal or metalloid to those atoms.", "The values leave out spin–orbit coupling.", "The remaining notes are on the crystal's structure and ground state.", "In our tests on compounds of Rh, Ir, Pd, Pt or Au with oxygen or a halogen, the gap in r²SCAN was typically 30 to 50% narrower than HSE06's, which may itself be too wide.", "With spin–orbit coupling a gap in r²SCAN is usually too narrow, so it needn't be nearer the real one than the gap without."], "values": {"mean_charges_e": {"Au": 0.42, "Sc": 2.1, "O": -1.26}, "mean_basin_volumes_Å3": {"Au": 21.6, "Sc": 8.4, "O": 12.6}}, "structure": {"cell": {"a": 3.236, "c": 18.255}, "sites": [["Au", "3a", 0, 0, 0], ["Sc", "3b", 0, 0, 0.5], ["O", "6c", 0, 0, 0.112]], "relaxed_in": "r²SCAN", "starting_structure": "a calculated one from the Open Quantum Materials Database"}, "ground_state": {"method": "r²SCAN", "program": "our DFT code", "energy_above_hull_meV_per_atom": 18, "magnetic_order": "none"}, "run_times": {"this_property": ["Our DFT code, r²SCAN single point with Bader charges (4 atoms, 722 k-points): 4 s on 4 vCPUs (AMD EPYC)."]}}